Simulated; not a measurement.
{"material": "amorphous In₆₄Zn₂₃W₁₃ oxide", "family": "amorphous oxide semiconductors", "design": {"base": "In", "second": "Zn", "second_percent": 23, "third": "W", "third_percent": 13, "fourth": null, "fourth_percent": 0}, "nominal_atomic_percent": {"In": 24.81, "O": 61.24, "W": 5.04, "Zn": 8.91}, "method": "One cell of this glass, which learned potentials quenched from the melt and DFT then relaxed. One cell's values scatter about the glass's. Springs kept the hot anions from pairing. So fast a quench leaves more disorder than a real glass has, and the composition may really crystallise or unmix. VASP then calculated the cells in r²SCAN+rVV10 at one k-point, without spin. A learned potential proposes how the ions follow a strain or a field, and directions in which it slides are pinned. That can leave one cell's modulus a fifth too high. The moduli are Voigt's averages, an upper bound. Neighbours are counted within 1.32 times the cation's usual distance to its three nearest anions, and their means are over the cations. The mean bond length averages each kind of bond's median. The formation energy is from the elements' crystals and molecules, with no correction. The electrons' responses are plain r²SCAN's. The spectrum is of independent electrons on a finer mesh, with the empty bands raised by HSE06's shift. Tauc's line is fitted where α is 30,000 to 200,000 per cm, and no gap is given where it ends well below the cells' lowest transitions. The index is at 633 nm, from ε∞ in a finite field, with that spectrum's dispersion.", "check_against_measurements": {"summary": "Against measurements on dense films and bulk glasses of oxides and oxynitrides, this method's mean error, and its root-mean-square error in a change, were: density 1% low and 5% (45 cases); Young's modulus 18% low and 21% (29 cases); index 1% high and 3% (34 cases); dielectric constant κ 3% low and 37% (76 cases); Tauc gap 13% low and 23% (31 cases, and 1 with no value). Over amorphous materials of all sorts, they were 1% high and 2% for 50 bond lengths, and 1% high and 13% for 53 coordination numbers. No formation energy or thermal conductivity was compared.", "properties": {"density": {"bar": "met", "least_change_taken_as_resolved": "12%"}, "Young's modulus": {"bar": "missed, with an error in a change of 21% (23% among films), against a bar of 11% and 64% for predicting no change", "least_change_taken_as_resolved": "26%"}, "refractive index": {"bar": "missed, with an error in a change of 4.1% among films, against a bar of 3.5% and 19% for predicting no change", "least_change_taken_as_resolved": "7%"}, "dielectric constant κ": {"bar": "missed, with an error in a change of 37% (45% among films), against a bar of 15% and 90% for predicting no change", "least_change_taken_as_resolved": "57%"}, "mean bond length": {"bar": "missed, with an error in a change of 2.7% among films, against a bar of 2% and 22% for predicting no change", "least_change_taken_as_resolved": "4%"}, "mean coordination number": {"bar": "missed, with an error in a change of 13% (15% among films), against a bar of 10% and 69% for predicting no change", "least_change_taken_as_resolved": "17%"}}}, "atoms_in_the_cell": {"In": 24, "O": 60, "W": 5, "Zn": 9}, "density_g_per_cm3": 6.767, "youngs_modulus_gpa": 85.288, "mean_coordination": 5.342, "mean_bond_length_angstrom": 2.083, "formation_energy_ev_per_atom": -1.844, "bulk_modulus_gpa": 102.608, "shear_modulus_gpa": 31.322, "failures": [], "structure_from_the_learned_potential": {"cubic_cell_side_angstrom": 10.904, "positions_angstrom": {"In": [[4.656, 9.125, 5.85], [1.84, 4.525, 2.308], [2.704, 7.9, 8.289], [0.426, 1.867, 3.357], [2.82, 2.888, 5.761], [1.418, 8.183, 4.84], [10.88, 6.18, 9.386], [10.586, 7.495, 1.549], [10.104, 5.335, 4.031], [0.198, 2.609, 10.097], [8.696, 0.711, 8.356], [4.541, 5.93, 6.035], [9.602, 2.833, 6.208], [4.965, 3.124, 2.9], [9.428, 10.707, 4.911], [5.12, 6.191, 2.221], [8.964, 0.059, 1.091], [6.087, 1.245, 5.676], [8.328, 5.779, 7.072], [2.571, 1.31, 0.902], [0.408, 9.739, 10.014], [7.456, 8.066, 0.634], [3.345, 0.601, 8.508], [6.052, 0.786, 0.358]], "O": [[10.2, 10.12, 8.199], [7.732, 1.757, 1.053], [5.059, 0.06, 7.198], [3.061, 9.273, 4.128], [4.319, 10.136, 2.099], [3.827, 4.593, 1.868], [10.031, 2.276, 8.245], [7.125, 4.267, 1.861], [4.554, 1.857, 1.297], [1.995, 9.838, 8.478], [9.588, 0.68, 2.996], [8.199, 1.071, 6.185], [0.83, 7.127, 7.633], [2.188, 9.913, 0.5], [6.71, 2.486, 3.99], [4.878, 10.808, 9.772], [10.872, 1.281, 5.449], [8.82, 6.351, 0.52], [4.572, 3.61, 9.148], [1.986, 0.466, 2.738], [1.038, 4.453, 9.499], [5.968, 5.599, 7.615], [6.58, 7.648, 2.743], [10.196, 4.86, 6.273], [5.195, 3.038, 6.619], [7.436, 10.7, 9.746], [6.972, 10.015, 1.339], [3.478, 7.553, 1.777], [6.2, 6.243, 0.399], [2.209, 1.73, 9.838], [2.862, 4.701, 6.813], [6.03, 7.533, 5.291], [3.547, 6.361, 9.31], [1.054, 8.623, 2.706], [9.417, 8.984, 0.642], [4.771, 8.587, 7.962], [1.637, 3.439, 4.117], [4.154, 1.987, 4.474], [9.366, 3.789, 0.104], [7.656, 3.836, 6.754], [5.455, 10.503, 4.544], [9.614, 3.301, 3.897], [0.039, 9.422, 5.734], [7.329, 9.708, 7.344], [5.12, 5.022, 4.21], [10.487, 0.647, 10.69], [1.065, 2.762, 1.365], [7.929, 9.434, 4.23], [9.252, 7.295, 3.308], [0.124, 5.541, 2.07], [6.851, 2.073, 8.643], [6.507, 8.233, 9.656], [3.203, 7.581, 6.144], [1.051, 6.212, 4.605], [7.954, 5.672, 4.681], [8.689, 7.68, 6.04], [7.187, 4.533, 9.572], [0.708, 7.705, 10.557], [2.326, 1.23, 6.838], [9.137, 6.867, 8.583]], "W": [[6.141, 9.743, 8.63], [7.764, 7.612, 4.439], [7.92, 4.78, 0.324], [6.058, 3.578, 8.159], [2.765, 9.163, 2.063]], "Zn": [[8.256, 2.479, 2.768], [0.757, 0.057, 6.927], [2.875, 4.588, 8.967], [5.435, 6.545, 9.472], [6.832, 4.169, 4.909], [10.03, 8.355, 7.351], [6.116, 9.68, 2.976], [1.123, 5.562, 6.44], [3.607, 0.307, 3.835]]}}, "structure_relaxed_by_dft": {"cubic_cell_side_angstrom": 10.862, "positions_angstrom": {"In": [[4.638, 9.047, 5.801], [1.834, 4.534, 2.314], [2.673, 7.88, 8.256], [0.429, 1.847, 3.339], [2.807, 2.862, 5.729], [1.398, 8.124, 4.795], [0.01, 6.172, 9.386], [10.548, 7.494, 1.545], [10.073, 5.33, 3.993], [0.192, 2.627, 10.08], [8.726, 0.76, 8.378], [4.483, 5.884, 6.023], [9.57, 2.829, 6.155], [4.988, 3.122, 2.864], [9.381, 10.649, 4.911], [5.105, 6.178, 2.217], [8.928, 0.06, 1.088], [6.092, 1.249, 5.654], [8.279, 5.733, 7.228], [2.58, 1.326, 0.889], [0.389, 9.71, 9.962], [7.419, 8.049, 0.596], [3.351, 0.6, 8.479], [6.018, 0.775, 0.348]], "O": [[10.149, 10.082, 8.143], [7.699, 1.755, 1.038], [5.124, 0.084, 7.214], [3.05, 9.249, 4.125], [4.322, 10.129, 2.091], [3.811, 4.589, 1.859], [10.004, 2.361, 8.204], [6.988, 4.207, 1.833], [4.547, 1.885, 1.262], [1.971, 9.818, 8.428], [9.559, 0.65, 2.984], [8.187, 1.073, 6.194], [0.799, 7.097, 7.606], [2.161, 9.919, 0.475], [6.712, 2.467, 3.989], [4.845, 10.738, 9.754], [10.85, 1.261, 5.432], [8.75, 6.33, 0.632], [4.571, 3.592, 9.195], [1.983, 0.45, 2.722], [1.041, 4.442, 9.484], [5.897, 5.566, 7.606], [6.572, 7.633, 2.706], [10.103, 4.877, 6.245], [5.151, 2.971, 6.654], [7.404, 10.656, 9.673], [6.961, 9.981, 1.331], [3.477, 7.552, 1.774], [6.165, 6.197, 0.381], [2.194, 1.745, 9.777], [2.829, 4.65, 6.811], [5.986, 7.452, 5.258], [3.495, 6.335, 9.271], [1.057, 8.615, 2.695], [9.404, 8.967, 0.568], [4.727, 8.564, 7.897], [1.63, 3.416, 4.098], [4.154, 2.005, 4.435], [9.323, 3.789, 0.148], [7.602, 3.853, 6.699], [5.433, 10.465, 4.552], [9.596, 3.279, 3.88], [0.01, 9.338, 5.703], [7.352, 9.587, 7.284], [5.083, 4.976, 4.214], [10.365, 0.671, 10.56], [1.057, 2.753, 1.361], [7.878, 9.377, 4.259], [9.329, 7.39, 3.359], [0.112, 5.526, 2.029], [6.883, 2.1, 8.664], [6.443, 8.198, 9.604], [3.152, 7.523, 6.112], [1.095, 6.136, 4.559], [7.905, 5.63, 4.344], [8.609, 7.488, 6.054], [7.233, 4.571, 9.486], [0.766, 7.694, 10.534], [2.389, 1.146, 6.745], [9.104, 6.889, 8.667]], "W": [[6.141, 9.718, 8.547], [7.737, 7.532, 4.41], [7.857, 4.767, 0.347], [6.028, 3.57, 8.158], [2.76, 9.175, 2.042]], "Zn": [[8.238, 2.453, 2.756], [0.788, 0.006, 6.88], [2.872, 4.539, 8.949], [5.374, 6.532, 9.44], [6.82, 4.182, 4.885], [9.949, 8.309, 7.315], [6.125, 9.664, 2.984], [1.094, 5.526, 6.424], [3.568, 0.315, 3.88]]}}, "run_times": ["melt and quench on the learned potential PET-MAD-S 1.6, 6 runs (98 to 103 atoms): 2,505 to 5,281 s each on 16 vCPUs (AMD EPYC, Intel Xeon).", "r²SCAN+rVV10 relaxation in VASP, 6 runs (98 to 103 atoms): 790 to 6,731 s each on 16 vCPUs (AMD EPYC, Intel Xeon).", "r²SCAN response to a field in VASP, 4 runs (98 to 103 atoms): 1,464 to 2,736 s each on 16 vCPUs (AMD EPYC, Intel Xeon).", "r²SCAN+rVV10 force constants in VASP, 4 runs (98 to 103 atoms): 1,362 to 1,615 s each on 16 vCPUs (AMD EPYC).", "r²SCAN+rVV10 elastic constants in VASP, 5 runs (98 to 103 atoms): 1,913 to 2,897 s each on 16 vCPUs (AMD EPYC, Intel Xeon).", "HSE06 levels in VASP, 4 runs (98 to 103 atoms): 224 to 418 s each on 16 vCPUs (AMD EPYC, Intel Xeon).", "r²SCAN optical spectrum in VASP, 4 runs (98 to 103 atoms): 1,275 to 2,647 s each on 16 vCPUs (AMD EPYC, Intel Xeon).", "r²SCAN+rVV10 elastic constants in VASP, with no result: 2,981 s on 16 vCPUs (AMD EPYC)."]}